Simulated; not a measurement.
{"material": "amorphous Al₇₆Si₁₂Zr₁₂ oxide", "nominal_atomic_percent": {"Al": 29.01, "O": 61.83, "Si": 4.58, "Zr": 4.58}, "how_its_cells_were_made": "The learned potential PET-MAD-S 1.6 cooled 6 melts of about 99 atoms (starting temperature 2900 to 3500 K) at 64 to 77 K/ps, with its pressure corrected to DFT's, to 45% of their starting temperature, and then to 300 K in a few ps. VASP, in r²SCAN+rVV10 without spin, then relaxed each glass's atoms and volume at 0 K. Springs kept the hot anions from pairing. So fast a quench leaves more disorder than a real glass has, and the composition may really crystallise or unmix.", "cell": "Number 6 of 6. One cell's values scatter about the glass's.", "atoms_in_the_cell": {"Al": 30, "O": 63, "Si": 5, "Zr": 4}, "structure": {"method": "A learned potential's quench, last relaxed in r²SCAN+rVV10 by our DFT code.", "cubic_cell_side_angstrom": 10.482, "positions_angstrom": {"Al": [[1.52, 10.35, 1.13], [2.46, 3.68, 8.84], [7.88, 4.88, 4.34], [7.83, 0.25, 4.42], [2.71, 5.38, 6.35], [0.82, 6.58, 7.91], [4.03, 4.64, 0.93], [7.71, 4.01, 7.94], [0.01, 8.93, 8.97], [1.51, 0.74, 8.72], [4.41, 4.54, 3.87], [5.44, 1.61, 4.8], [8.38, 5.68, 0.84], [10.12, 4.35, 2.36], [3.25, 7.09, 1.38], [10.41, 2.28, 4.36], [10.35, 3.65, 9.46], [4.27, 9.16, 5.26], [4.03, 1.76, 0.28], [2.38, 2.71, 2.41], [1.92, 5.65, 3.12], [7.27, 7.96, 5.32], [6.29, 1.24, 1.76], [10.24, 4.06, 6.32], [7.48, 2.49, 10.17], [1.15, 6.03, 0.18], [9.68, 7.1, 3.49], [4.17, 7.29, 7.71], [6.12, 5.57, 6.38], [9.48, 1.53, 1.28]], "O": [[3.57, 3.4, 10.16], [3.42, 0.72, 9.47], [3.8, 5.85, 2.54], [4.14, 0.45, 5.01], [1.2, 2.43, 9.1], [10.07, 5.0, 0.57], [2.54, 6.72, 7.68], [9.34, 2.49, 10.32], [4.16, 9.03, 7.15], [7.6, 6.6, 9.92], [5.34, 7.04, 9.03], [1.3, 9.87, 9.91], [2.67, 0.6, 7.32], [2.76, 5.01, 4.59], [0.52, 7.28, 9.57], [1.45, 10.32, 5.14], [0.2, 8.38, 4.19], [9.01, 7.27, 1.8], [1.73, 2.16, 3.91], [0.68, 2.56, 6.07], [4.4, 2.99, 4.96], [6.11, 4.85, 8.15], [6.03, 5.08, 4.45], [9.4, 3.79, 4.75], [7.82, 1.01, 0.92], [2.98, 5.88, 0.11], [10.22, 10.46, 1.4], [8.27, 6.7, 4.49], [8.31, 9.33, 5.51], [0.8, 5.46, 6.5], [6.91, 7.23, 6.91], [5.21, 9.66, 9.23], [2.03, 9.57, 2.55], [2.93, 3.73, 7.15], [7.59, 4.57, 6.24], [6.6, 8.82, 0.53], [0.17, 5.66, 3.5], [7.38, 10.12, 7.84], [7.61, 4.27, 9.93], [8.86, 8.96, 9.66], [5.58, 5.31, 0.54], [4.05, 3.39, 2.34], [6.54, 1.44, 3.45], [1.52, 4.2, 2.06], [4.45, 6.11, 6.41], [6.92, 1.25, 5.79], [0.04, 0.06, 7.91], [7.35, 2.25, 8.32], [5.15, 1.12, 7.54], [9.47, 3.99, 7.94], [1.17, 4.89, 9.15], [3.87, 8.5, 0.74], [4.9, 0.27, 1.27], [5.81, 8.67, 4.77], [10.0, 2.56, 2.56], [10.46, 8.08, 7.31], [2.92, 8.24, 4.6], [1.54, 6.92, 1.81], [2.42, 1.44, 1.21], [5.82, 2.33, 0.41], [9.46, 0.87, 4.72], [8.3, 4.77, 2.46], [7.87, 9.74, 2.97]], "Si": [[4.1, 0.01, 8.12], [6.24, 5.64, 9.61], [6.76, 1.02, 7.4], [1.69, 9.12, 4.03], [5.09, 9.4, 0.38]], "Zr": [[2.66, 1.98, 5.76], [8.52, 9.15, 1.27], [7.06, 8.38, 8.79], [10.21, 9.77, 6.06]]}}, "density": {"method": "The volume that VASP's r²SCAN+rVV10 gave after the learned potential's quench.", "known_error": "It was 4% from the measured density (root mean square) in 45 oxide glasses and dense films.", "g_per_cm3": 3.35}, "thermal_conductivity": {"method": "Calculated by the harmonic theory of Allen and Feldman, in r²SCAN+rVV10 without spin, by our plane-wave PAW DFT code. That relaxed the cell's atoms again at its volume, to 0.003 eV/Å, and found its force constants by perturbation theory, at 500 eV and Γ. They were interpolated to 4×4×4 wavevectors, with the long-ranged forces of the Born charges. A mode's diffusivity sums its couplings to the others by the heat flux, and we gave that sum's delta function a Gaussian's standard deviation of 1.5 meV, which is four spacings of the lower half of the modes. The modes have Bose–Einstein statistics, and the structure is frozen at every temperature. Anharmonicity, the long free paths of sound waves, any electrons' heat and a film's interfaces are left out.", "known_error": "It usually reads low, and it failed its check on films. For about 55 bulk oxide glasses at room temperature, it gave a median 0.8 of the measured value, and 0.65 to 1.1 for eight in ten. About a quarter of those were measured as diffusivities, which we multiplied by our own heat capacities. For 19 oxide and nitride films the median was 0.8 too, but that range was 0.5 to 1.6, and it predicted the changes between one laboratory's films no better than assuming none. In–Zn and In–Ga–Zn oxides read 0.45 to 0.75, and no oxide of Hf or Zr could be checked. Other temperatures are nearly unchecked, and the cold values can be much lower still, as Si₃N₄'s was at 100 K.", "cautions": ["Some of these results are doubtful; see the notes after them."], "at_300_k_w_per_m_k": 1.28, "along_x_y_and_z_at_300_k_w_per_m_k": [1.32, 1.22, 1.29], "by_temperature_w_per_m_k": {"100 K": 0.51, "150 K": 0.787, "200 K": 1.0, "250 K": 1.16, "300 K": 1.28, "400 K": 1.43, "500 K": 1.52, "600 K": 1.57}, "notes_on_the_results": {"cautions": ["In this cell, halving or doubling the Gaussian changes the value at 100 K by 10%."]}}, "dielectric_response": {"method": "Perturbation theory in r²SCAN+rVV10 by our DFT code, on a shifted 2×2×2 mesh, with the ions' part from the harmonic modes at Γ. One soft mode can dominate that part in a cell.", "known_error": "These weren't themselves checked against measurements. In 356 oxide cells both constants were a median 2% above those of a method in VASP, whose static constant erred by about 25% against measured oxides. That one was 1.6 to 1.8 times too high for five of nine films with much La or Zr, and only 0.4 to 0.6 of the four highest measured constants, those of Nb₂O₅, SrTa₂O₆, LaLuO₃ and a bismuth borate.", "electronic_dielectric_constant": 2.94, "static_dielectric_constant": 8.97, "mean_born_charges_e": {"Al": 2.81, "O": -1.89, "Si": 3.29, "Zr": 4.55}}, "run_times": ["r²SCAN+rVV10 relaxation, perturbation theory with a field and Allen–Feldman sums in our DFT code (102 atoms): 384 s on 16 vCPUs (AMD EPYC)."]}